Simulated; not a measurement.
{"formula": "Fe2IrGa", "space_group": "F-43m", "property": "plasma frequency and Fermi velocity", "method": {"name": "r²SCAN", "program": "The DFT code and BoltzTraP2 26.3.1", "known_error": "In our tests on 28 metals, its plasma frequencies missed the measured ones by 13% in the median and were mostly too high, most of all in the magnets Fe and FeSn, at 1.7 and 2.6 times the measured."}, "notes": ["BoltzTraP2 interpolated the bands from 145 irreducible k-points. The sums over the Fermi surface are at 300 K, without spin–orbit coupling. The plasma frequency is Drude's, unscreened. All electrons are taken to have one mean free path λ, which isn't calculated. Correlations that make electrons heavier are left out.", "These are the figures of the magnetic order that is given, and can change much with that order.", "The remaining notes are on the crystal's structure and ground state.", "r²SCAN puts the magnetic metals Cr, Fe and Co too low in energy beside many of their compounds, so one that has been made can seem unstable, most of all where that element is among its competing phases.", "r²SCAN can give a metal moments that are too large, or that the real one lacks, and can choose the wrong order."], "structure": {"cell": {"a": 5.919}, "sites": [["Fe", "4a", 0, 0, 0], ["Fe", "4c", 0.25, 0.25, 0.25], ["Ir", "4b", 0.5, 0.5, 0.5], ["Ga", "4d", 0.75, 0.75, 0.75]], "relaxed_in": "r²SCAN", "starting_structure": "a calculated one from the Open Quantum Materials Database"}, "values": {"plasma_frequency_eV": 5.67, "rms_fermi_velocity_1e5_m_per_s": 5.02, "resistivity_times_mean_free_path_1e-16_ohm_m2": 9.4, "spin_polarisation_of_current_percent": 54}, "ground_state": {"method": "r²SCAN", "program": "dft", "energy_above_hull_meV_per_atom": 22, "magnetic_order": "ferromagnetic"}, "notes_on_the_results": {"notes": ["The mean plasma frequency is 4.97 eV for the majority spin and 2.73 eV for the minority spin, which add in squares. In these sums the two spins have 0.17 and 0.46 states per eV and atom, with root-mean-square velocities of 8.45 and 2.83 × 10⁵ m/s. With one relaxation time, the current's spin polarisation is 54%, in favour of the majority spin."]}, "run_times": {"this_property": ["r²SCAN single point with band energies, 3 runs (4 atoms, 16×16×16 k-mesh, spin-polarised): from 22 s (bands at 56 k-points) to 43 s (bands at 320 k-points) on 4 vCPUs (AMD EPYC), summing to 88 s.", "BoltzTraP2, band interpolation and Boltzmann transport, 2 runs (4 atoms, 6 bands): 16 s (56 irreducible k-points) and 17 s (145 irreducible k-points) on 4 vCPUs (Intel Xeon).", "Together these used 8.1 vCPU-minutes."]}}